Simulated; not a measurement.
{"series": "The ions of RhX2, in the gas", "what_changes": "the ligand X", "about": "These values are gathered from the members' own records, and the series may have further members that aren't given here. A pair of members is compared in the methods that have both. The methods disagree on it if two put it in opposite orders, each by more than any stated margin, and it's otherwise too close to tell if one is within that margin. Signs are counted likewise. A percentage is null where the mean size is within the margin. Agreement between methods doesn't show that they're right.", "quantities": [{"quantity": "the vertical ionisation energy, in eV", "methods_and_checks": ["Single points in PySCF, in a triple-zeta basis with diffuse functions (quadruple zeta for CCSD(T)), on ωB97X-D3(BJ) structures, with a shared spin–orbit shift and, unless the value is vertical, zero-point energy. A member may never have been made. The check that follows covers only the members that are marked as within it. On 24 measured vertical ionisation energies of transition metals' compounds (d⁰ and d¹⁰ halides and oxides, metallocenes and two carbonyls), ωB97M-V is off by a mean of 0.22 eV (2.3%), which passes the limit of 5% that was set beforehand, as do its trends."], "members": [{"member": "RhCp2 (X = Cp)", "ωB97M-V": 5.04, "PBE0-D3(BJ)": 4.96, "r²SCAN-D4": 4.89, "B2GP-PLYP-D3(BJ)": 4.68}, {"member": "Rh(MeCp)2 (X = MeCp, methylcyclopentadienyl)", "ωB97M-V": 4.84, "PBE0-D3(BJ)": 4.75, "r²SCAN-D4": 4.69, "B2GP-PLYP-D3(BJ)": 4.48}, {"member": "Rh(EtCp)2 (X = EtCp, ethylcyclopentadienyl)", "ωB97M-V": 4.81, "PBE0-D3(BJ)": 4.72, "r²SCAN-D4": 4.66, "B2GP-PLYP-D3(BJ)": 4.44}, {"member": "Rh(allyl)2 (X = allyl, allyl)", "note": "In ωB97M-V, Rh(allyl)2⁺ at the neutral's structure is a mixture of spins (⟨S²⟩ is 0.38, against 0.00 for a pure singlet), and no energy is corrected for that.", "ωB97M-V": 7.38, "PBE0-D3(BJ)": 7.33, "r²SCAN-D4": 7.24, "B2GP-PLYP-D3(BJ)": 7.38, "CCSD(T)": 7.27}, {"member": "RhMe2 (X = Me)", "ωB97M-V": 8.08, "PBE0-D3(BJ)": 7.98, "r²SCAN-D4": 7.93, "B2GP-PLYP-D3(BJ)": 8.07, "CCSD(T)": 8.07}, {"member": "RhF2 (X = F)", "ωB97M-V": 11.05, "PBE0-D3(BJ)": 10.96, "r²SCAN-D4": 10.67, "B2GP-PLYP-D3(BJ)": 10.99, "CCSD(T)": 11.04}, {"member": "RhCl2 (X = Cl)", "ωB97M-V": 10.41, "PBE0-D3(BJ)": 10.0, "r²SCAN-D4": 9.66, "B2GP-PLYP-D3(BJ)": 9.89, "CCSD(T)": 10.14}, {"member": "RhBr2 (X = Br)", "ωB97M-V": 9.92, "PBE0-D3(BJ)": 9.52, "r²SCAN-D4": 9.23, "B2GP-PLYP-D3(BJ)": 9.64, "CCSD(T)": 9.71}, {"member": "RhI2 (X = I)", "note": "The methods disagree on the spin of RhI2: the doublet is lower in B2GP-PLYP-D3(BJ), by up to 0.07 eV. The relaxed RhI2 is taken as the quartet in every method.", "ωB97M-V": 9.04, "PBE0-D3(BJ)": 8.84, "r²SCAN-D4": 8.6, "B2GP-PLYP-D3(BJ)": 8.88, "CCSD(T)": 8.99}, {"member": "Rh(NH2)2 (X = NH2, amido)", "note": "In ωB97M-V, Rh(NH2)2⁺ at the neutral's structure is a mixture of spins (⟨S²⟩ is 0.45, against 0.00 for a pure singlet), and no energy is corrected for that. In B2GP-PLYP-D3(BJ), Rh(NH2)2⁺ at the neutral's structure slid away from the electronic state that it started in.", "ωB97M-V": 7.97, "PBE0-D3(BJ)": 7.81, "r²SCAN-D4": 7.67, "B2GP-PLYP-D3(BJ)": 8.47, "CCSD(T)": 7.88}, {"member": "Rh(NMe2)2 (X = NMe2, dimethylamido)", "note": "In ωB97M-V, Rh(NMe2)2⁺ at the neutral's structure is a mixture of spins (⟨S²⟩ is 0.50, against 0.00 for a pure singlet), and no energy is corrected for that.", "ωB97M-V": 6.95, "PBE0-D3(BJ)": 6.77, "r²SCAN-D4": 6.64, "B2GP-PLYP-D3(BJ)": 7.37, "CCSD(T)": 7.09}, {"member": "Rh(OH)2 (X = OH, hydroxo)", "ωB97M-V": 9.39, "PBE0-D3(BJ)": 9.27, "r²SCAN-D4": 9.0, "B2GP-PLYP-D3(BJ)": 9.34, "CCSD(T)": 9.39}, {"member": "Rh(OMe)2 (X = OMe, methoxo)", "note": "Rh(OMe)2 has 2 further Rh–C contacts at a bonding distance (2.25 Å) and 2 further Rh–H contacts at a bonding distance (1.78 Å).", "ωB97M-V": 8.69, "PBE0-D3(BJ)": 8.42, "r²SCAN-D4": 8.24, "B2GP-PLYP-D3(BJ)": 8.5, "CCSD(T)": 8.62}, {"member": "Rh(O2CH)2 (X = O2CH, formato)", "ωB97M-V": 9.58, "PBE0-D3(BJ)": 9.28, "r²SCAN-D4": 8.96, "B2GP-PLYP-D3(BJ)": 9.38, "CCSD(T)": 9.41}, {"member": "Rh(OAc)2 (X = OAc, acetato)", "ωB97M-V": 8.98, "PBE0-D3(BJ)": 8.64, "r²SCAN-D4": 8.32, "B2GP-PLYP-D3(BJ)": 8.76}, {"member": "Rh(acac)2 (X = acac, acetylacetonato)", "ωB97M-V": 7.8, "PBE0-D3(BJ)": 7.38, "r²SCAN-D4": 7.08, "B2GP-PLYP-D3(BJ)": 7.67}, {"member": "Rh(Me-amd)2 (X = Me-amd, N,N'-dimethylacetamidinato)", "ωB97M-V": 6.56, "PBE0-D3(BJ)": 6.24, "r²SCAN-D4": 6.12, "B2GP-PLYP-D3(BJ)": 6.29}, {"member": "Rh(dmae)2 (X = dmae, 2-dimethylaminoethoxo)", "ωB97M-V": 6.72, "PBE0-D3(BJ)": 6.39, "r²SCAN-D4": 6.23, "B2GP-PLYP-D3(BJ)": 6.51}], "agreement": {"margin": 0.05, "all methods": {"on_each_member's_sign": {"agree": 18, "disagree": 0}, "on_each_pair's_order": {"agree": 147, "disagree": 2, "too_close_to_tell": 4}}, "PBE0-D3(BJ) against ωB97M-V": {"on_each_member's_sign": {"agree": 18, "disagree": 0}, "on_each_pair's_order": {"agree": 150, "disagree": 0, "too_close_to_tell": 3}, "mean_difference": -0.219, "mean_absolute_difference_as_percent_of_the_mean_size": 2.8, "mean_absolute_difference_in_changes_between_members_as_percent_of_their_mean_size": 6.8}, "r²SCAN-D4 against ωB97M-V": {"on_each_member's_sign": {"agree": 18, "disagree": 0}, "on_each_pair's_order": {"agree": 150, "disagree": 1, "too_close_to_tell": 2}, "mean_difference": -0.41, "mean_absolute_difference_as_percent_of_the_mean_size": 5.2, "mean_absolute_difference_in_changes_between_members_as_percent_of_their_mean_size": 11.3}, "B2GP-PLYP-D3(BJ) against ωB97M-V": {"on_each_member's_sign": {"agree": 18, "disagree": 0}, "on_each_pair's_order": {"agree": 148, "disagree": 1, "too_close_to_tell": 4}, "mean_difference": -0.137, "mean_absolute_difference_as_percent_of_the_mean_size": 3.0, "mean_absolute_difference_in_changes_between_members_as_percent_of_their_mean_size": 12.5}, "CCSD(T) against ωB97M-V": {"on_each_member's_sign": {"agree": 11, "disagree": 0}, "on_each_pair's_order": {"agree": 54, "disagree": 0, "too_close_to_tell": 1}, "mean_difference": -0.0773, "mean_absolute_difference_as_percent_of_the_mean_size": 1.1, "mean_absolute_difference_in_changes_between_members_as_percent_of_their_mean_size": 8.6}}}, {"quantity": "the adiabatic ionisation energy, in eV", "methods_and_checks": ["Single points in PySCF, in a triple-zeta basis with diffuse functions (quadruple zeta for CCSD(T)), on ωB97X-D3(BJ) structures, with a shared spin–orbit shift and, unless the value is vertical, zero-point energy. A member may never have been made. Each ion has the lowest form that any start reached. Other isomers weren't searched for, and may lie lower. The check that follows covers only the members that are marked as within it. On 23 measured adiabatic ionisation energies of transition metals' compounds (small oxides, carbonyls, Cp compounds and three monofluorides), ωB97M-V is off by a mean of 0.22 eV (2.9%), which passes the limit of 5% that was set beforehand, as do its trends."], "members": [{"member": "RhCp2 (X = Cp)", "ωB97M-V": 4.87, "PBE0-D3(BJ)": 4.76, "r²SCAN-D4": 4.77, "B2GP-PLYP-D3(BJ)": 4.51}, {"member": "Rh(MeCp)2 (X = MeCp, methylcyclopentadienyl)", "ωB97M-V": 4.63, "PBE0-D3(BJ)": 4.51, "r²SCAN-D4": 4.53, "B2GP-PLYP-D3(BJ)": 4.28}, {"member": "Rh(EtCp)2 (X = EtCp, ethylcyclopentadienyl)", "ωB97M-V": 4.6, "PBE0-D3(BJ)": 4.48, "r²SCAN-D4": 4.49, "B2GP-PLYP-D3(BJ)": 4.24}, {"member": "Rh(allyl)2 (X = allyl, allyl)", "ωB97M-V": 6.28, "PBE0-D3(BJ)": 6.31, "r²SCAN-D4": 6.34, "B2GP-PLYP-D3(BJ)": 6.09, "CCSD(T)": 6.27}, {"member": "RhMe2 (X = Me)", "note": "The methods disagree on the spin of RhMe2⁺: the singlet is lower in ωB97M-V, by up to 0.06 eV. The relaxed RhMe2⁺ is taken as the triplet in every method.", "ωB97M-V": 8.02, "PBE0-D3(BJ)": 7.9, "r²SCAN-D4": 7.83, "B2GP-PLYP-D3(BJ)": 7.97, "CCSD(T)": 7.98}, {"member": "RhF2 (X = F)", "ωB97M-V": 10.78, "PBE0-D3(BJ)": 10.69, "r²SCAN-D4": 10.5, "B2GP-PLYP-D3(BJ)": 10.76, "CCSD(T)": 10.82}, {"member": "RhCl2 (X = Cl)", "note": "The methods disagree on the spin of RhCl2⁺: the triplet is lower in ωB97M-V, by up to 0.05 eV. The relaxed RhCl2⁺ is taken as the quintet in every method.", "ωB97M-V": 10.34, "PBE0-D3(BJ)": 10.0, "r²SCAN-D4": 9.68, "B2GP-PLYP-D3(BJ)": 9.91, "CCSD(T)": 10.12}, {"member": "RhBr2 (X = Br)", "note": "The methods disagree on the spin of RhBr2⁺: the singlet is lower in B2GP-PLYP-D3(BJ), by up to 0.17 eV. The relaxed RhBr2⁺ is taken as the triplet in every method. The methods disagree on the spin of RhBr2⁺: the quintet is lower in PBE0-D3(BJ) and r²SCAN-D4, by up to 0.16 eV. The relaxed RhBr2⁺ is taken as the triplet in every method. Its own record has more doubts.", "ωB97M-V": 9.69, "PBE0-D3(BJ)": 9.54, "r²SCAN-D4": 9.36, "B2GP-PLYP-D3(BJ)": 9.49, "CCSD(T)": 9.49}, {"member": "RhI2 (X = I)", "note": "RhI2⁺ has 1 new I–I contact at a bonding distance (2.68 Å). So this value isn't comparable with an intact ion's. The methods disagree on the spin of RhI2: the doublet is lower in B2GP-PLYP-D3(BJ), by up to 0.07 eV. The relaxed RhI2 is taken as the quartet in every method. In r²SCAN-D4 the adiabatic ionisation energy is above the vertical one, by up to 0.38 eV in electronic energy, which a method's own lowest structures and states couldn't give. These are single points on ωB97X-D3(BJ)'s, so at least one of the two values is poor there.", "ωB97M-V": 8.59, "PBE0-D3(BJ)": 8.79, "r²SCAN-D4": 9.08, "B2GP-PLYP-D3(BJ)": 8.6, "CCSD(T)": 8.76}, {"member": "Rh(NH2)2 (X = NH2, amido)", "note": "The methods disagree on the spin of Rh(NH2)2⁺: the triplet is lower in r²SCAN-D4 and B2GP-PLYP-D3(BJ), by up to 0.15 eV. The relaxed Rh(NH2)2⁺ is taken as the singlet in every method. In ωB97M-V, Rh(NH2)2⁺ is a mixture of spins (⟨S²⟩ is 0.66, against 0.00 for a pure singlet), and no energy is corrected for that.", "ωB97M-V": 7.78, "PBE0-D3(BJ)": 7.62, "r²SCAN-D4": 7.51, "B2GP-PLYP-D3(BJ)": 7.95, "CCSD(T)": 7.77}, {"member": "Rh(NMe2)2 (X = NMe2, dimethylamido)", "note": "The methods disagree on the spin of Rh(NMe2)2⁺: the triplet is lower in B2GP-PLYP-D3(BJ), by up to 0.07 eV. The relaxed Rh(NMe2)2⁺ is taken as the singlet in every method. In ωB97M-V, Rh(NMe2)2⁺ is a mixture of spins (⟨S²⟩ is 0.90, against 0.00 for a pure singlet), and no energy is corrected for that.", "ωB97M-V": 6.77, "PBE0-D3(BJ)": 6.6, "r²SCAN-D4": 6.48, "B2GP-PLYP-D3(BJ)": 7.14, "CCSD(T)": 6.87}, {"member": "Rh(OH)2 (X = OH, hydroxo)", "note": "The triplet of Rh(OH)2⁺ lies too close to its singlet to be sure of its spin.", "ωB97M-V": 9.16, "PBE0-D3(BJ)": 9.16, "r²SCAN-D4": 8.92, "B2GP-PLYP-D3(BJ)": 9.01, "CCSD(T)": 9.01}, {"member": "Rh(OMe)2 (X = OMe, methoxo)", "note": "Rh(OMe)2 has 2 further Rh–C contacts at a bonding distance (2.25 Å) and 2 further Rh–H contacts at a bonding distance (1.78 Å). Rh(OMe)2⁺ has 2 stretched or broken C–H bonds (2.49, 3.03 Å). So this value isn't comparable with an intact ion's.", "ωB97M-V": 6.99, "PBE0-D3(BJ)": 7.22, "r²SCAN-D4": 7.11, "B2GP-PLYP-D3(BJ)": 6.85, "CCSD(T)": 6.93}, {"member": "Rh(O2CH)2 (X = O2CH, formato)", "note": "The methods disagree on the spin of Rh(O2CH)2⁺: the triplet is lower in PBE0-D3(BJ) and r²SCAN-D4, by up to 0.16 eV. The relaxed Rh(O2CH)2⁺ is taken as the singlet in every method.", "ωB97M-V": 9.33, "PBE0-D3(BJ)": 9.23, "r²SCAN-D4": 9.0, "B2GP-PLYP-D3(BJ)": 9.2, "CCSD(T)": 9.21}, {"member": "Rh(OAc)2 (X = OAc, acetato)", "note": "The methods disagree on the spin of Rh(OAc)2⁺: the triplet is lower in PBE0-D3(BJ) and r²SCAN-D4, by up to 0.13 eV. The relaxed Rh(OAc)2⁺ is taken as the singlet in every method.", "ωB97M-V": 8.67, "PBE0-D3(BJ)": 8.53, "r²SCAN-D4": 8.29, "B2GP-PLYP-D3(BJ)": 8.52}, {"member": "Rh(acac)2 (X = acac, acetylacetonato)", "note": "The methods disagree on the spin of Rh(acac)2⁺: the triplet is lower in PBE0-D3(BJ) and r²SCAN-D4, by up to 0.16 eV. The relaxed Rh(acac)2⁺ is taken as the singlet in every method.", "ωB97M-V": 7.52, "PBE0-D3(BJ)": 7.34, "r²SCAN-D4": 7.1, "B2GP-PLYP-D3(BJ)": 7.35}, {"member": "Rh(Me-amd)2 (X = Me-amd, N,N'-dimethylacetamidinato)", "note": "The triplet of Rh(Me-amd)2⁺ lies too close to its singlet to be sure of its spin. In ωB97M-V, Rh(Me-amd)2⁺ is a mixture of spins (⟨S²⟩ is 0.71, against 0.00 for a pure singlet), and no energy is corrected for that.", "ωB97M-V": 6.46, "PBE0-D3(BJ)": 6.2, "r²SCAN-D4": 5.95, "B2GP-PLYP-D3(BJ)": 6.07}, {"member": "Rh(dmae)2 (X = dmae, 2-dimethylaminoethoxo)", "ωB97M-V": 6.48, "PBE0-D3(BJ)": 6.3, "r²SCAN-D4": 6.13, "B2GP-PLYP-D3(BJ)": 6.16}], "agreement": {"margin": 0.05, "all methods": {"on_each_member's_sign": {"agree": 18, "disagree": 0}, "on_each_pair's_order": {"agree": 143, "disagree": 6, "too_close_to_tell": 4}}, "PBE0-D3(BJ) against ωB97M-V": {"on_each_member's_sign": {"agree": 18, "disagree": 0}, "on_each_pair's_order": {"agree": 148, "disagree": 2, "too_close_to_tell": 3}, "mean_difference": -0.0989, "mean_absolute_difference_as_percent_of_the_mean_size": 2.0, "mean_absolute_difference_in_changes_between_members_as_percent_of_their_mean_size": 6.7}, "r²SCAN-D4 against ωB97M-V": {"on_each_member's_sign": {"agree": 18, "disagree": 0}, "on_each_pair's_order": {"agree": 145, "disagree": 5, "too_close_to_tell": 3}, "mean_difference": -0.216, "mean_absolute_difference_as_percent_of_the_mean_size": 3.8, "mean_absolute_difference_in_changes_between_members_as_percent_of_their_mean_size": 12.7}, "B2GP-PLYP-D3(BJ) against ωB97M-V": {"on_each_member's_sign": {"agree": 18, "disagree": 0}, "on_each_pair's_order": {"agree": 147, "disagree": 2, "too_close_to_tell": 4}, "mean_difference": -0.159, "mean_absolute_difference_as_percent_of_the_mean_size": 2.9, "mean_absolute_difference_in_changes_between_members_as_percent_of_their_mean_size": 10.3}, "CCSD(T) against ωB97M-V": {"on_each_member's_sign": {"agree": 11, "disagree": 0}, "on_each_pair's_order": {"agree": 55, "disagree": 0}, "mean_difference": -0.0455, "mean_absolute_difference_as_percent_of_the_mean_size": 1.2, "mean_absolute_difference_in_changes_between_members_as_percent_of_their_mean_size": 8.1}}}, {"quantity": "the adiabatic electron affinity, in eV", "methods_and_checks": ["Single points in PySCF, in a triple-zeta basis with diffuse functions (quadruple zeta for CCSD(T)), on ωB97X-D3(BJ) structures, with a shared spin–orbit shift and, unless the value is vertical, zero-point energy. A member may never have been made. Each ion has the lowest form that any start reached. Other isomers weren't searched for, and may lie lower. The check that follows covers only the members that are marked as within it. On 36 measured adiabatic electron affinities of transition metals' compounds (mostly oxides and carbonyls, with only two halides), ωB97M-V is off by a mean of 0.20 eV (9.8%), which passes the limit of 12% that was set beforehand, as do its trends."], "members": [{"member": "RhCp2 (X = Cp)", "ωB97M-V": 0.36, "PBE0-D3(BJ)": 0.22, "r²SCAN-D4": 0.24, "B2GP-PLYP-D3(BJ)": 0.05}, {"member": "Rh(MeCp)2 (X = MeCp, methylcyclopentadienyl)", "note": "The methods disagree on the spin of Rh(MeCp)2⁻: the singlet is lower in B2GP-PLYP-D3(BJ), by up to 0.25 eV. The relaxed Rh(MeCp)2⁻ is taken as the triplet in every method.", "ωB97M-V": 0.21, "PBE0-D3(BJ)": 0.09, "r²SCAN-D4": 0.14, "B2GP-PLYP-D3(BJ)": -0.09}, {"member": "Rh(EtCp)2 (X = EtCp, ethylcyclopentadienyl)", "note": "The methods disagree on the spin of Rh(EtCp)2⁻: the singlet is lower in B2GP-PLYP-D3(BJ), by up to 0.27 eV. The relaxed Rh(EtCp)2⁻ is taken as the triplet in every method.", "ωB97M-V": 0.28, "PBE0-D3(BJ)": 0.17, "r²SCAN-D4": 0.23, "B2GP-PLYP-D3(BJ)": -0.01}, {"member": "Rh(allyl)2 (X = allyl, allyl)", "ωB97M-V": 1.47, "PBE0-D3(BJ)": 1.43, "r²SCAN-D4": 1.43, "B2GP-PLYP-D3(BJ)": 1.72, "CCSD(T)": 1.62}, {"member": "RhMe2 (X = Me)", "ωB97M-V": 0.83, "PBE0-D3(BJ)": 0.82, "r²SCAN-D4": 0.97, "B2GP-PLYP-D3(BJ)": 1.08, "CCSD(T)": 1.09}, {"member": "RhF2 (X = F)", "ωB97M-V": 2.51, "PBE0-D3(BJ)": 2.42, "r²SCAN-D4": 2.56, "B2GP-PLYP-D3(BJ)": 2.64, "CCSD(T)": 2.66}, {"member": "RhCl2 (X = Cl)", "ωB97M-V": 3.38, "PBE0-D3(BJ)": 3.18, "r²SCAN-D4": 3.18, "B2GP-PLYP-D3(BJ)": 3.46, "CCSD(T)": 3.38}, {"member": "RhBr2 (X = Br)", "ωB97M-V": 3.55, "PBE0-D3(BJ)": 3.3, "r²SCAN-D4": 3.27, "B2GP-PLYP-D3(BJ)": 3.59, "CCSD(T)": 3.54}, {"member": "RhI2 (X = I)", "note": "The methods disagree on the spin of RhI2: the doublet is lower in B2GP-PLYP-D3(BJ), by up to 0.07 eV. The relaxed RhI2 is taken as the quartet in every method.", "ωB97M-V": 3.72, "PBE0-D3(BJ)": 3.4, "r²SCAN-D4": 3.31, "B2GP-PLYP-D3(BJ)": 3.69, "CCSD(T)": 3.57}, {"member": "Rh(NH2)2 (X = NH2, amido)", "note": "The methods disagree on the spin of Rh(NH2)2⁻: in CCSD(T) the singlet, at the neutral's structure, is 0.18 eV below the relaxed triplet that is given, in electronic energy. The methods disagree on the spin of Rh(NH2)2⁻: the singlet is lower in r²SCAN-D4, by up to 0.02 eV. The relaxed Rh(NH2)2⁻ is taken as the triplet in every method. In r²SCAN-D4, B2GP-PLYP-D3(BJ) and CCSD(T) the vertical affinity is above the adiabatic one, by up to 0.19 eV in electronic energy, which a method's own lowest structures and states couldn't give. These are single points on ωB97X-D3(BJ)'s, so at least one of the two values is poor there.", "ωB97M-V": 1.25, "PBE0-D3(BJ)": 1.15, "r²SCAN-D4": 1.17, "B2GP-PLYP-D3(BJ)": 1.23}, {"member": "Rh(NMe2)2 (X = NMe2, dimethylamido)", "note": "The methods disagree on the spin of Rh(NMe2)2⁻: the triplet is lower in ωB97M-V, by up to 0.03 eV. The relaxed Rh(NMe2)2⁻ is taken as the singlet in every method. In B2GP-PLYP-D3(BJ) and CCSD(T) the vertical affinity is above the adiabatic one, by up to 0.31 eV in electronic energy, which a method's own lowest structures and states couldn't give. These are single points on ωB97X-D3(BJ)'s, so at least one of the two values is poor there. Its own record has more doubts.", "ωB97M-V": 1.06, "PBE0-D3(BJ)": 0.95, "r²SCAN-D4": 1.0, "B2GP-PLYP-D3(BJ)": 0.86, "CCSD(T)": 1.13}, {"member": "Rh(OH)2 (X = OH, hydroxo)", "ωB97M-V": 1.94, "PBE0-D3(BJ)": 1.83, "r²SCAN-D4": 1.95, "B2GP-PLYP-D3(BJ)": 2.06, "CCSD(T)": 2.12}, {"member": "Rh(OMe)2 (X = OMe, methoxo)", "note": "Rh(OMe)2 has 2 further Rh–C contacts at a bonding distance (2.25 Å) and 2 further Rh–H contacts at a bonding distance (1.78 Å). Rh(OMe)2⁻ has 2 stretched or broken Rh–H bonds (3.27, 3.29 Å). So this value isn't comparable with an intact ion's.", "ωB97M-V": 1.77, "PBE0-D3(BJ)": 1.64, "r²SCAN-D4": 1.53, "B2GP-PLYP-D3(BJ)": 1.79, "CCSD(T)": 1.72}, {"member": "Rh(O2CH)2 (X = O2CH, formato)", "ωB97M-V": 2.01, "PBE0-D3(BJ)": 1.84, "r²SCAN-D4": 1.81, "B2GP-PLYP-D3(BJ)": 2.04, "CCSD(T)": 2.05}, {"member": "Rh(OAc)2 (X = OAc, acetato)", "ωB97M-V": 1.69, "PBE0-D3(BJ)": 1.51, "r²SCAN-D4": 1.49, "B2GP-PLYP-D3(BJ)": 1.74}, {"member": "Rh(acac)2 (X = acac, acetylacetonato)", "ωB97M-V": 1.44, "PBE0-D3(BJ)": 1.41, "r²SCAN-D4": 1.54, "B2GP-PLYP-D3(BJ)": 1.67}, {"member": "Rh(Me-amd)2 (X = Me-amd, N,N'-dimethylacetamidinato)", "ωB97M-V": 0.58, "PBE0-D3(BJ)": 0.44, "r²SCAN-D4": 0.46, "B2GP-PLYP-D3(BJ)": 0.66}, {"member": "Rh(dmae)2 (X = dmae, 2-dimethylaminoethoxo)", "ωB97M-V": 0.38, "PBE0-D3(BJ)": 0.26, "r²SCAN-D4": 0.24, "B2GP-PLYP-D3(BJ)": 0.41}]}, {"quantity": "the peak of the total cross section for ionisation by electrons, in Å²", "methods_and_checks": ["The binary-encounter-Bethe (BEB) model, on PySCF's Hartree–Fock orbitals with its threshold moved to DFT's ionisation energy, or on G₀W₀'s levels from ωB97X-D3(BJ). Both have core potentials beyond Ne. On 1 measured peak cross section of a transition metal's compound, BEB on Hartree–Fock's levels is off by 0.30 Å² (2.0%), but that is too few to judge."], "members": [{"member": "RhCp2 (X = Cp)", "BEB on Hartree–Fock's levels": 27.5, "BEB on G₀W₀'s levels": 32.9}, {"member": "Rh(MeCp)2 (X = MeCp, methylcyclopentadienyl)", "BEB on Hartree–Fock's levels": 32.8, "BEB on G₀W₀'s levels": 39.1}, {"member": "Rh(EtCp)2 (X = EtCp, ethylcyclopentadienyl)", "BEB on Hartree–Fock's levels": 37.7, "BEB on G₀W₀'s levels": 45.0}, {"member": "Rh(allyl)2 (X = allyl, allyl)", "BEB on Hartree–Fock's levels": 20.2, "BEB on G₀W₀'s levels": 24.3}, {"member": "RhMe2 (X = Me)", "BEB on Hartree–Fock's levels": 12.4, "BEB on G₀W₀'s levels": 14.7}, {"member": "RhF2 (X = F)", "BEB on Hartree–Fock's levels": 6.24, "BEB on G₀W₀'s levels": 7.81}, {"member": "RhCl2 (X = Cl)", "BEB on Hartree–Fock's levels": 11.0, "BEB on G₀W₀'s levels": 12.5}, {"member": "RhBr2 (X = Br)", "BEB on Hartree–Fock's levels": 12.7, "BEB on G₀W₀'s levels": 14.2}, {"member": "RhI2 (X = I)", "note": "The methods disagree on the spin of RhI2: the doublet is lower in B2GP-PLYP-D3(BJ), by up to 0.07 eV. The relaxed RhI2 is taken as the quartet in every method.", "BEB on Hartree–Fock's levels": 15.4, "BEB on G₀W₀'s levels": 16.9}, {"member": "Rh(NH2)2 (X = NH2, amido)", "BEB on Hartree–Fock's levels": 10.7, "BEB on G₀W₀'s levels": 13.4}, {"member": "Rh(NMe2)2 (X = NMe2, dimethylamido)", "BEB on Hartree–Fock's levels": 21.2, "BEB on G₀W₀'s levels": 25.8}, {"member": "Rh(OH)2 (X = OH, hydroxo)", "BEB on Hartree–Fock's levels": 8.38, "BEB on G₀W₀'s levels": 10.5}, {"member": "Rh(OMe)2 (X = OMe, methoxo)", "note": "Rh(OMe)2 has 2 further Rh–C contacts at a bonding distance (2.25 Å) and 2 further Rh–H contacts at a bonding distance (1.78 Å).", "BEB on Hartree–Fock's levels": 13.0, "BEB on G₀W₀'s levels": 16.1}, {"member": "Rh(O2CH)2 (X = O2CH, formato)", "BEB on Hartree–Fock's levels": 13.0, "BEB on G₀W₀'s levels": 16.1}, {"member": "Rh(OAc)2 (X = OAc, acetato)", "BEB on Hartree–Fock's levels": 17.9, "BEB on G₀W₀'s levels": 22.0}, {"member": "Rh(acac)2 (X = acac, acetylacetonato)", "BEB on Hartree–Fock's levels": 32.5, "BEB on G₀W₀'s levels": 39.3}, {"member": "Rh(Me-amd)2 (X = Me-amd, N,N'-dimethylacetamidinato)", "BEB on Hartree–Fock's levels": 34.1, "BEB on G₀W₀'s levels": 41.6}, {"member": "Rh(dmae)2 (X = dmae, 2-dimethylaminoethoxo)", "BEB on Hartree–Fock's levels": 33.3, "BEB on G₀W₀'s levels": 41.1}], "agreement": {"BEB on G₀W₀'s levels against BEB on Hartree–Fock's levels": {"on_each_member's_sign": {"agree": 18, "disagree": 0}, "on_each_pair's_order": {"agree": 149, "disagree": 3, "too_close_to_tell": 1}, "mean_difference": 4.07, "mean_absolute_difference_as_percent_of_the_mean_size": 20.4, "mean_absolute_difference_in_changes_between_members_as_percent_of_their_mean_size": 22.3}}}, {"quantity": "the mean static electronic polarisability, in Å³", "methods_and_checks": ["ωB97M-V without its VV10 term, in PySCF, with all electrons in x2c-TZVPPall and diffuse functions. The polarisability is the electronic part alone, from the dipole in small static fields. The check that follows covers only the members that are marked as within it. On 16 measured polarisabilities (of hydrides, halides, three metallocenes and OsO4), ωB97M-V is off by a mean of 0.31 Å³ (3.6%), which passes the limit of 6% that was set beforehand, as do its trends."], "members": [{"member": "RhCp2 (X = Cp)", "ωB97M-V": 20.8}, {"member": "Rh(MeCp)2 (X = MeCp, methylcyclopentadienyl)", "ωB97M-V": 24.5}, {"member": "Rh(EtCp)2 (X = EtCp, ethylcyclopentadienyl)", "ωB97M-V": 27.8}, {"member": "Rh(allyl)2 (X = allyl, allyl)", "ωB97M-V": 16.4}, {"member": "RhMe2 (X = Me)", "ωB97M-V": 10.1}, {"member": "RhF2 (X = F)", "ωB97M-V": 4.5}, {"member": "RhCl2 (X = Cl)", "ωB97M-V": 9.97}, {"member": "RhBr2 (X = Br)", "ωB97M-V": 13.1}, {"member": "RhI2 (X = I)", "note": "The methods disagree on the spin of RhI2: the doublet is lower in B2GP-PLYP-D3(BJ), by up to 0.07 eV. The relaxed RhI2 is taken as the quartet in every method.", "ωB97M-V": 18.9}, {"member": "Rh(NH2)2 (X = NH2, amido)", "ωB97M-V": 9.17}, {"member": "Rh(NMe2)2 (X = NMe2, dimethylamido)", "ωB97M-V": 18.8}, {"member": "Rh(OH)2 (X = OH, hydroxo)", "ωB97M-V": 6.76}, {"member": "Rh(OMe)2 (X = OMe, methoxo)", "note": "Rh(OMe)2 has 2 further Rh–C contacts at a bonding distance (2.25 Å) and 2 further Rh–H contacts at a bonding distance (1.78 Å).", "ωB97M-V": 10.3}, {"member": "Rh(O2CH)2 (X = O2CH, formato)", "ωB97M-V": 9.62}, {"member": "Rh(OAc)2 (X = OAc, acetato)", "ωB97M-V": 13.8}, {"member": "Rh(acac)2 (X = acac, acetylacetonato)", "ωB97M-V": 26.9}, {"member": "Rh(Me-amd)2 (X = Me-amd, N,N'-dimethylacetamidinato)", "ωB97M-V": 26.4}, {"member": "Rh(dmae)2 (X = dmae, 2-dimethylaminoethoxo)", "ωB97M-V": 23.5}]}]}